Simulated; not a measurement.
{"formula": "NaV3O7", "space_group": "C2", "property": "orbital make-up of the electronic states", "method": {"name": "r²SCAN+U (U = 1 eV on V), with Löwdin's projections of the states", "program": "our DFT code", "known_error": "In our tests on eleven compounds of Cr to Ni, VASP's U, which acts on other orbitals than our DFT code's, gave the d states 1 to 9 points more of the valence edge, in one made the lowest empty state another band's, and moved the d states' centre up by up to 0.4 eV and the anion's p down by up to 0.6 in the five where those were compared, while another choice of orbitals often changes a share by 10 to 60% of itself."}, "notes": ["Our DFT code projects the states on free atoms' orbitals, made orthogonal by Löwdin's method, and our own script averages over energy, so counts and shares are approximate.", "A shell's centre is the mean energy of the middle 80% of its filled states, over all its element's atoms, and its marks are the means around their 10% and 90% points. Its count includes its share of the bonds, so a formally empty shell has one too.", "What a shell has below the lowest energy that is counted, as in the 2s bands of N, O and F, is left out, so its count can be short.", "Energies are from the valence-band top, and states are counted down to −12 eV. A shell may have gaps between its marks, so its centre is a mean and needn't be a level. Weight in a distant band can pull a mark far out, and the centre too.", "The U lowers the filled states of the shell that it acts on and raises the empty ones, so these figures depend on its size.", "The shares of the highest filled and the lowest empty state are means over any states that are degenerate with them. Those within 0.3 eV can differ, since a flatter band nearby can outweigh that state.", "The rest of the states lies in shells that aren't named, such as most elements' outer s, or in no orbital, as between the atoms. Most metals' empty p shells aren't projected on, so their neighbours' counts and shares take in part of that weight.", "The remaining notes are on the crystal's structure and ground state.", "In our tests on oxides, the gap in r²SCAN with a U missed measured ones by 0.5 eV on average, and was about as often too wide as too narrow.", "r²SCAN+U can choose the wrong magnetic order, or give one to a crystal that really has none."], "caution": "The crystal's structure or ground state is in some doubt; see the notes after the results.", "structure": {"cell": {"a": 7.155, "b": 8.337, "c": 4.782, "beta": 102.83}, "sites": [["Na", "2a", 0, 0, 0], ["V", "2a", 0, 0.6146, 0], ["V", "4c", 0.2089, 0.2675, 0.4163], ["O", "2b", 0, 0.1784, 0.5], ["O", "4c", 0.1216, 0.7867, 0.2746], ["O", "4c", 0.1474, 0.4449, 0.2537], ["O", "4c", 0.2197, 0.6376, 0.8127]], "relaxed_in": "r²SCAN+U (U = 1 eV on V)", "starting_structure": "a calculated one from the Open Quantum Materials Database"}, "values": {"filled_shells": {"V 3d": {"electrons_per_atom": 2.9, "centre_eV": -4.32, "lower_mark_eV": -5.9, "upper_mark_eV": -0.3}, "O 2p": {"electrons_per_atom": 4.8, "centre_eV": -4.08, "lower_mark_eV": -5.8, "upper_mark_eV": -2.4}}, "shares_within_0.3_eV_of_the_valence_band_top_percent": {"V 3d": 77, "O 2p": 21, "the rest": 2}, "shares_within_0.3_eV_of_the_conduction_band_bottom_percent": {"V 3d": 87, "O 2p": 11, "the rest": 2}, "shares_of_the_highest_filled_state_percent": {"V 3d": 71, "O 2p": 28, "the rest": 2}, "shares_of_the_lowest_empty_state_percent": {"V 3d": 91, "O 2p": 8, "the rest": 1}, "other_spins_edge_below_the_valence_band_top_eV": 2.08, "other_spins_edge_above_the_conduction_band_bottom_eV": 0.53, "top_and_bottom_have_opposite_spins": false}, "ground_state": {"method": "r²SCAN+U", "program": "our DFT code", "energy_above_hull_meV_per_atom": 9, "magnetic_order": "ferromagnetic"}, "notes_on_the_results": {"notes": ["The remaining notes are on the crystal's structure and ground state.", "The electrons with a U may settle in several states, and this is the lowest that a search found in this cell."]}, "run_times": {"this_property": ["Our DFT code, r²SCAN+U single point with density of states (11 atoms, 252 k-points, 1,452-point k-mesh for the density of states, spin-polarised): 67 s on 16 vCPUs (AMD EPYC)."]}}